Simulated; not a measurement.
{"material": "amorphous Si₅₅H₂₉N₁₆ at 1.936 g/cm³", "family": "covalent amorphous films", "design": {"base": "Si", "second": "N", "second_percent": 16, "third": "H", "third_percent": 29, "fourth": null, "fourth_percent": 0, "packing": 83}, "nominal_atomic_percent": {"H": 29.0, "N": 16.0, "Si": 55.0}, "method": "One cell of this glass, which learned potentials quenched from the melt and DFT then relaxed. One cell's values scatter about the glass's. Springs hindered gas molecules from forming while it was hot, and where there is Si they also hinder any O from bonding to C or H. The density is an input. So fast a quench leaves far more dangling bonds than a real film has, and the composition may really crystallise or unmix. VASP then calculated the cells in r²SCAN+rVV10 at one k-point, without spin. A cell counts as relaxed if no force is over 0.15 eV/Å. A learned potential proposes how the ions follow a strain or a field, and directions in which it slides are pinned. That can leave one cell's modulus a fifth too high. The moduli are Voigt's averages, an upper bound. Neighbours are counted within 0.4 Å of the sum of their covalent radii but not across four-membered rings, and their means are over the atoms other than hydrogen. The mean bond length averages each kind of bond's median, and leaves out bonds to hydrogen. The formation energy is from the elements' crystals and molecules, whose runs had their own cutoff and k-meshes, with no correction. The electrons' responses are plain r²SCAN's. The spectrum is of independent electrons on a finer mesh, with the empty bands raised by HSE06's shift. The index is at 633 nm, from ε∞ in a finite field, with that spectrum's dispersion. A defect's absorption can pull a cell's index below √ε∞.", "check_against_measurements": {"summary": "Against measurements on deposited films, at their measured densities, this method's mean error, and its root-mean-square error in a change, were: Young's modulus 15% high and 31% (9 cases, and 4 with no value); index 31% high and 76% (10 cases, and 7 with no value); dielectric constant κ 4% low and 23% (13 cases, and 1 with no value). Over amorphous materials of all sorts, they were 1% high and 2% for 50 bond lengths, and 1% high and 13% for 53 coordination numbers. The index did no better than predicting no change. No formation energy or thermal conductivity was compared.", "properties": {"Young's modulus": {"bar": "missed, with an error in a change of 31%, against a bar of 22% and 143% for predicting no change", "least_change_taken_as_resolved": "37%"}, "dielectric constant κ": {"bar": "missed, with an error in a change of 23%, against a bar of 15% and 40% for predicting no change", "least_change_taken_as_resolved": "27%"}, "mean bond length": {"bar": "missed, with an error in a change of 2.7% among films, against a bar of 2% and 22% for predicting no change", "least_change_taken_as_resolved": "4%"}, "mean coordination number": {"bar": "missed, with an error in a change of 13% (15% among films), against a bar of 10% and 69% for predicting no change", "least_change_taken_as_resolved": "17%"}}, "failed": {"refractive index": "an error in a change of 76%, against a bar of 3.5% and 18% for predicting no change"}}, "atoms_in_the_cell": {"H": 36, "N": 20, "Si": 69}, "density_g_per_cm3": 1.936, "youngs_modulus_gpa": 64.679, "mean_coordination": 3.753, "mean_bond_length_angstrom": 2.145, "formation_energy_ev_per_atom": -0.139, "pressure_gpa": 0.192, "bulk_modulus_gpa": 40.644, "shear_modulus_gpa": 26.191, "hse06_gap_between_levels_at_gamma_ev": 0.698, "failures": ["It gave no response to a field. Its ε∞ was very uneven or far too large, as a level in the gap can make it, and is left out."], "structure_from_the_learned_potential": {"cubic_cell_side_angstrom": 12.458, "positions_angstrom": {"H": [[2.506, 2.485, 8.627], [1.237, 11.589, 9.472], [3.581, 11.386, 11.781], [8.681, 0.822, 7.086], [5.012, 6.845, 9.019], [10.417, 8.82, 5.965], [7.614, 2.869, 10.421], [0.497, 4.035, 9.233], [2.22, 12.059, 0.524], [11.992, 6.156, 8.724], [6.516, 7.907, 10.553], [6.774, 12.437, 10.259], [6.977, 11.901, 7.34], [8.121, 9.201, 11.293], [7.371, 11.463, 8.875], [12.393, 3.309, 5.514], [5.312, 4.342, 7.71], [9.565, 10.928, 6.555], [0.527, 2.131, 10.561], [2.812, 6.448, 8.966], [6.343, 7.133, 12.358], [4.073, 1.965, 8.658], [9.841, 7.101, 7.372], [3.799, 3.926, 10.635], [10.962, 2.749, 9.416], [11.187, 11.157, 8.865], [4.568, 11.723, 7.963], [10.169, 12.167, 0.825], [8.876, 4.516, 9.275], [1.692, 4.413, 0.089], [1.799, 10.051, 9.19], [9.968, 5.976, 9.835], [10.013, 7.956, 12.346], [3.811, 9.017, 11.101], [8.505, 4.494, 6.993], [0.611, 1.43, 7.092]], "N": [[12.004, 6.472, 11.645], [6.588, 5.27, 10.382], [1.433, 10.689, 9.885], [3.584, 5.548, 1.542], [2.415, 6.825, 11.927], [5.57, 6.517, 0.119], [4.026, 4.549, 11.403], [7.31, 11.142, 7.919], [3.847, 8.519, 1.254], [9.31, 9.366, 8.675], [3.943, 3.402, 5.727], [9.784, 6.967, 9.957], [7.453, 7.192, 8.279], [3.474, 2.779, 8.58], [9.695, 11.256, 10.944], [7.939, 8.955, 6.219], [1.303, 9.007, 12.086], [10.712, 1.556, 11.748], [11.485, 9.162, 10.553], [12.323, 11.591, 11.923]], "Si": [[1.682, 6.474, 4.064], [6.815, 7.682, 6.722], [8.872, 11.217, 3.399], [1.27, 0.919, 5.85], [4.905, 11.927, 2.414], [0.788, 12.164, 0.86], [4.763, 0.145, 4.823], [4.302, 11.073, 6.642], [11.46, 4.762, 12.033], [9.572, 2.337, 0.407], [9.193, 4.622, 0.003], [5.625, 4.976, 11.805], [2.469, 5.82, 7.66], [4.283, 1.747, 1.189], [8.223, 7.881, 2.66], [4.575, 12.238, 0.021], [3.243, 1.955, 5.007], [2.886, 5.269, 12.436], [9.213, 5.816, 2.165], [9.306, 3.797, 5.948], [8.437, 4.357, 3.807], [0.84, 7.32, 12.431], [5.527, 9.147, 4.18], [11.966, 6.143, 4.907], [6.093, 7.134, 3.244], [10.738, 12.276, 11.915], [4.762, 4.518, 4.601], [0.453, 7.418, 2.234], [8.011, 4.303, 10.46], [2.145, 10.215, 3.923], [10.4, 10.233, 9.704], [10.822, 7.654, 11.137], [3.99, 9.72, 2.557], [11.583, 4.317, 6.265], [11.461, 5.702, 2.721], [2.718, 2.515, 2.745], [3.914, 3.957, 7.381], [9.121, 7.646, 8.538], [6.742, 1.363, 4.46], [2.083, 11.227, 6.07], [11.479, 8.45, 5.012], [9.845, 2.627, 2.694], [1.112, 9.155, 5.789], [7.858, 9.397, 4.523], [7.552, 1.303, 0.615], [8.498, 10.46, 11.979], [2.973, 8.464, 12.172], [0.304, 5.035, 8.142], [3.047, 4.847, 3.033], [11.421, 9.188, 2.743], [6.759, 12.093, 11.713], [10.044, 0.712, 4.083], [0.317, 11.068, 2.849], [4.715, 8.746, 6.321], [6.367, 3.37, 3.317], [6.647, 5.847, 5.093], [6.373, 6.806, 9.577], [12.331, 0.59, 4.012], [11.62, 2.694, 10.749], [11.817, 3.656, 1.743], [9.302, 9.712, 1.675], [4.634, 6.925, 1.504], [0.629, 1.754, 2.102], [7.178, 0.062, 2.57], [8.712, 1.551, 5.79], [0.416, 10.103, 11.126], [8.562, 10.157, 7.318], [2.703, 7.481, 5.994], [6.155, 3.134, 0.953]]}}, "structure_relaxed_by_dft": {"cubic_cell_side_angstrom": 12.458, "positions_angstrom": {"H": [[2.445, 2.61, 8.642], [1.201, 11.598, 9.462], [3.541, 11.161, 12.267], [8.664, 0.857, 7.063], [5.001, 6.882, 9.099], [10.395, 8.926, 5.878], [7.644, 2.846, 10.389], [0.61, 4.043, 9.196], [2.156, 12.254, 0.371], [12.034, 6.139, 8.693], [6.585, 7.893, 10.593], [6.419, 12.111, 10.359], [7.103, 12.083, 7.596], [8.149, 9.137, 11.282], [6.862, 10.998, 8.849], [0.018, 3.384, 5.414], [5.342, 4.334, 7.729], [9.455, 11.009, 6.552], [0.568, 2.132, 10.639], [2.84, 6.496, 8.936], [6.347, 7.114, 12.326], [3.993, 2.008, 8.709], [9.849, 7.087, 7.34], [3.796, 4.011, 10.534], [11.058, 2.733, 9.388], [11.163, 11.172, 8.878], [4.556, 11.783, 7.956], [10.13, 12.174, 0.841], [8.899, 4.51, 9.255], [1.642, 4.438, 0.033], [1.845, 10.081, 9.238], [9.947, 5.954, 9.853], [10.005, 7.905, 12.36], [3.869, 9.024, 11.083], [8.594, 4.567, 6.958], [0.613, 1.467, 7.091]], "N": [[12.024, 6.461, 11.635], [6.601, 5.251, 10.372], [1.414, 10.713, 9.901], [3.591, 5.51, 1.507], [2.44, 6.831, 11.904], [5.588, 6.486, 0.112], [4.024, 4.529, 11.382], [7.31, 11.166, 7.96], [3.856, 8.478, 1.245], [9.306, 9.35, 8.659], [3.974, 3.431, 5.706], [9.805, 6.957, 9.937], [7.449, 7.191, 8.289], [3.427, 2.83, 8.53], [9.649, 11.237, 10.959], [7.945, 8.929, 6.23], [1.319, 9.004, 12.054], [10.69, 1.56, 11.736], [11.46, 9.166, 10.572], [12.272, 11.592, 11.927]], "Si": [[1.701, 6.482, 4.045], [6.794, 7.662, 6.724], [8.903, 11.191, 3.434], [1.271, 0.967, 5.845], [5.046, 11.729, 2.674], [0.757, 12.243, 0.814], [4.799, 0.221, 4.873], [4.333, 11.117, 6.635], [11.492, 4.74, 12.018], [9.498, 2.289, 0.382], [9.227, 4.597, 12.433], [5.635, 4.946, 11.79], [2.514, 5.864, 7.621], [4.196, 1.811, 1.057], [8.218, 7.844, 2.664], [4.542, 12.106, 0.355], [3.243, 1.994, 5.005], [2.876, 5.258, 12.4], [9.218, 5.814, 2.12], [9.355, 3.838, 5.906], [8.513, 4.316, 3.747], [0.867, 7.317, 12.414], [5.54, 9.125, 4.214], [11.974, 6.198, 4.901], [6.085, 7.096, 3.266], [10.686, 12.277, 11.913], [4.801, 4.53, 4.549], [0.477, 7.435, 2.213], [8.029, 4.289, 10.442], [2.134, 10.23, 3.888], [10.369, 10.233, 9.706], [10.815, 7.641, 11.14], [3.964, 9.604, 2.59], [11.641, 4.328, 6.222], [11.463, 5.746, 2.718], [2.731, 2.503, 2.739], [3.939, 3.994, 7.36], [9.131, 7.627, 8.515], [6.77, 1.444, 4.436], [2.133, 11.283, 6.003], [11.494, 8.513, 4.984], [9.857, 2.593, 2.624], [1.115, 9.207, 5.79], [7.886, 9.352, 4.527], [7.49, 1.236, 0.549], [8.488, 10.399, 11.993], [3.001, 8.47, 12.137], [0.367, 5.031, 8.099], [3.053, 4.835, 3.018], [11.454, 9.223, 2.693], [6.648, 11.912, 11.822], [10.051, 0.712, 4.073], [0.334, 11.123, 2.808], [4.714, 8.795, 6.367], [6.414, 3.444, 3.249], [6.659, 5.849, 5.138], [6.388, 6.809, 9.601], [12.334, 0.624, 4.009], [11.641, 2.681, 10.761], [11.825, 3.712, 1.756], [9.298, 9.686, 1.688], [4.654, 6.882, 1.503], [0.613, 1.805, 2.103], [7.237, 0.067, 2.597], [8.722, 1.595, 5.772], [0.396, 10.113, 11.133], [8.525, 10.166, 7.331], [2.726, 7.527, 5.947], [6.127, 3.094, 0.91]]}}, "run_times": ["melt and quenches on learned NEPs in LAMMPS, and an anneal on PET-MAD-S 1.6, 6 runs (124 to 125 atoms): 5,437 to 7,104 s each on 4 vCPUs (AMD EPYC).", "r²SCAN+rVV10 relaxation in VASP, 6 runs (124 to 125 atoms): 356 to 2,829 s each on 16 vCPUs (AMD EPYC, Intel Xeon).", "r²SCAN response to a field in VASP, 4 runs (124 to 125 atoms): 1,520 to 2,494 s each on 16 vCPUs (AMD EPYC, Intel Xeon).", "r²SCAN+rVV10 force constants in VASP, 4 runs (124 to 125 atoms): 597 to 1,259 s each on 16 vCPUs (AMD EPYC, Intel Xeon).", "r²SCAN+rVV10 elastic constants in VASP, 6 runs (124 to 125 atoms): 1,309 to 1,789 s each on 16 vCPUs (AMD EPYC, Intel Xeon).", "HSE06 levels in VASP, 4 runs (124 to 125 atoms): 104 to 150 s each on 16 vCPUs (AMD EPYC, Intel Xeon).", "r²SCAN optical spectrum in VASP, 4 runs (124 to 125 atoms): 506 to 865 s each on 16 vCPUs (AMD EPYC, Intel Xeon).", "r²SCAN response to a field in VASP (again, by damped steps, as the Born charges had missed their sum rule) (125 atoms): 5,802 s on 16 vCPUs (AMD EPYC)."]}